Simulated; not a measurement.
{"formula": "Ca2Pt6ZnB", "space_group": "R-3m", "property": "plasma frequency and Fermi velocity", "method": {"name": "r²SCAN", "program": "The DFT code and BoltzTraP2 26.3.1", "known_error": "In our tests on 28 metals, its plasma frequencies missed the measured ones by 13% in the median and were mostly too high, most of all in the magnets Fe and FeSn, at 1.7 and 2.6 times the measured."}, "notes": ["BoltzTraP2 interpolated the bands from 144 irreducible k-points. The sums over the Fermi surface are at 300 K, without spin–orbit coupling. The plasma frequency is Drude's, unscreened. All electrons are taken to have one mean free path λ, which isn't calculated. Correlations that make electrons heavier are left out."], "values": {"plasma_frequency_eV": 3.98, "rms_fermi_velocity_1e5_m_per_s": 5.82, "resistivity_times_mean_free_path_1e-16_ohm_m2": 18.4, "lowest_plasma_frequency_eV": 3.39, "highest_plasma_frequency_eV": 4.25, "resistivity_times_mean_free_path_along_best_axis_1e-16_ohm_m2": 16.3, "resistivity_times_mean_free_path_along_worst_axis_1e-16_ohm_m2": 24.8}, "structure": {"cell": {"a": 5.551, "c": 19.884}, "sites": [["Ca", "6c", 0, 0, 0.2923], ["Pt", "18h", 0.1613, 0.8387, 0.102], ["Zn", "3a", 0, 0, 0], ["B", "3b", 0, 0, 0.5]], "relaxed_in": "r²SCAN", "starting_structure": "a calculated one from the Alexandria database"}, "ground_state": {"method": "r²SCAN", "program": "dft", "energy_above_hull_meV_per_atom": 87, "magnetic_order": "none"}, "notes_on_the_results": {"notes": ["The plasma frequency is 4.25 eV in the ab plane and 3.39 along c, with a root mean square of 3.98. On their own k-mesh, these sums have 0.32 states per eV and atom at the Fermi level.", "The resistivity times λ is 16.3 × 10⁻¹⁶ Ω m² in the ab plane and 24.8 along c, with a harmonic mean of 18.4."]}, "run_times": {"this_property": ["r²SCAN single point with band energies (10 atoms, 245 k-points, bands at 58 k-points): 17 s on 4 vCPUs (Intel Xeon).", "r²SCAN single point with band energies, 2 runs (10 atoms, 245 k-points): 15 s (bands at 144 k-points) and 35 s (bands at 320 k-points) on 16 vCPUs (Intel Xeon).", "BoltzTraP2, band interpolation and Boltzmann transport, 2 runs (10 atoms, 5 bands): 4 s (58 irreducible k-points) and 4 s (144 irreducible k-points) on 4 vCPUs (AMD EPYC).", "Together these used 15 vCPU-minutes."]}}